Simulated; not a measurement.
{"formula": "Sc2ZnGa9", "space_group": "P4/mmm", "property": "electric field gradients and quadrupole couplings", "method": {"name": "r²SCAN", "program": "dft", "known_error": "In our tests on 74 crystals, 83 quadrupole couplings of various elements lay typically 10% from the measured ones, and within 25% four times in five, though small ones can be far off."}, "notes": ["The gradients are for atoms at rest. Vzz is the tensor's principal value of largest size. A coupling is the size of eQVzz/h, for the isotope's tabulated quadrupole moment Q (Stone, IAEA, INDC(NDS)-0833, 2021). A site's number counts its element's sites in the structure's order."], "caution": "Some of these results are doubtful; see the notes after them.", "values": {"sites": {"Sc": {"Vzz_1e21_V_per_m2": 0.15, "asymmetry": 0.0, "isotope": "45Sc", "quadrupole_coupling_size_MHz": 0.778, "highest_NQR_line_MHz": 0.167}, "Zn": {"Vzz_1e21_V_per_m2": 0.88, "asymmetry": 0.0, "isotope": "67Zn", "quadrupole_coupling_size_MHz": 2.6, "highest_NQR_line_MHz": 0.78}, "Ga1": {"Vzz_1e21_V_per_m2": -2.31, "asymmetry": 0.0, "Vzz_axis": "along c", "isotope": "69Ga", "quadrupole_coupling_size_MHz": 9.54, "highest_NQR_line_MHz": 4.77}, "Ga2": {"Vzz_1e21_V_per_m2": 6.15, "asymmetry": 0.06, "Vzz_axis": "at right angles to c", "isotope": "69Ga", "quadrupole_coupling_size_MHz": 25.4, "highest_NQR_line_MHz": 12.7}, "Ga3": {"Vzz_1e21_V_per_m2": 7.14, "asymmetry": 0.0, "Vzz_axis": "along c", "isotope": "69Ga", "quadrupole_coupling_size_MHz": 29.5, "highest_NQR_line_MHz": 14.8}, "Ga4": {"Vzz_1e21_V_per_m2": 3.12, "asymmetry": 0.09, "Vzz_axis": "at right angles to c", "isotope": "69Ga", "quadrupole_coupling_size_MHz": 12.9, "highest_NQR_line_MHz": 6.45}}}, "structure": {"cell": {"a": 4.074, "c": 12.259}, "sites": [["Sc", "2g", 0, 0, 0.3346], ["Zn", "1a", 0, 0, 0], ["Ga", "1c", 0.5, 0.5, 0], ["Ga", "2e", 0, 0.5, 0.5], ["Ga", "2h", 0.5, 0.5, 0.3361], ["Ga", "4i", 0, 0.5, 0.1602]], "relaxed_in": "r²SCAN", "starting_structure": "a calculated one from the Alexandria database"}, "ground_state": {"method": "r²SCAN", "program": "dft", "energy_above_hull_meV_per_atom": 83, "magnetic_order": "none"}, "notes_on_the_results": {"notes": ["By Löwdin's projections, Ga2's p orbital along the axis of Vzz holds 0.61 electrons, and the two across it 0.77 each on average; Ga3's p orbital along the axis of Vzz holds 0.58 electrons, and the two across it 0.76 each on average; Ga4's p orbital along the axis of Vzz holds 0.60 electrons, and the two across it 0.75 each on average. These counts move charge from anions to cations, so they compare only between sites with like neighbours, and to about 0.03 electron. In our tests an imbalance of under 0.2 electron followed the gradient poorly.", "At Sc and Zn, a coarser mesh of k-points may change the gradient by up to a quarter, or by 0.04 × 10²¹ V/m² where it is small."]}, "run_times": {"this_property": ["r²SCAN single point with electric field gradients (12 atoms, 968 k-points): 12 s on 16 vCPUs (AMD EPYC).", "r²SCAN single point with electric field gradients (12 atoms, 432 k-points): 18 s on 4 vCPUs (AMD EPYC).", "r²SCAN single point (12 atoms, 432 k-points): 20 s on 4 vCPUs (AMD EPYC).", "Together these used 5.7 vCPU-minutes."]}}